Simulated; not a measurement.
{"formula": "As2S3", "space_group": "P2_1/c", "property": "the band gap in LAK, TASK, mTASK or HLE17, semilocal stand-ins for a hybrid", "method": {"name": "a meta-GGA made for gaps, starting from the crystal as relaxed in r²SCAN+rVV10", "program": "VASP 6.6.1", "settings": {"functional": "HLE17"}, "run_in": "HLE17", "in_general": "Each meta-GGA is self-consistent on the ground state's structure and magnetic order, without spin–orbit coupling. In our tests against measured gaps, mean errors for s–p semiconductors and wide-gap insulators were: TASK +0.1 and −0.5 eV, mTASK +0.4 and +0.5, LAK −0.2 and −2.4, HLE17 −0.3 and −1.7, and r²SCAN −0.6 and −2.5. All were low for oxides with empty d shells, and TASK averaged −0.7 in oxides and fluorides. VASP gives the levels, and our own scripts find the band edges. Any check in GPAW calls Libxc through a wrapper of our own for LAK and HLE17, and makes some of its PAW files afresh.", "caveats": ["HLE17's authors scaled its exchange and correlation empirically, partly to match semiconductors' measured band gaps, and this crystal may have been among those used."]}, "structure": {"cell": {"a": 4.28, "b": 9.634, "c": 12.196, "beta": 110.06}, "sites": [["As", "4e", 0.0988, 0.3074, 0.2342], ["As", "4e", 0.3759, 0.179, 0.0129], ["S", "4e", 0.0572, 0.706, 0.1224], ["S", "4e", 0.1669, 0.1027, 0.1516], ["S", "4e", 0.3868, 0.6222, 0.9006]], "relaxed_in": "r²SCAN+rVV10", "starting_structure": "a measured one from the Crystallography Open Database"}, "values": {"band_gap_in_HLE17_in_eV": 2.32, "excess_of_the_least_direct_gap_over_the_band_gap_in_HLE17_in_eV": 0.22}, "notes_on_the_results": {"notes": ["Band gap in HLE17, by VASP, on the structure that r²SCAN+rVV10 gave: 2.32 eV, indirect, from the zone-boundary point k = (0.5, 0, 0) to a point near k = (0.07, 0.28, −0.3). The least direct gap is 2.55 eV, at a point near k = (0.02, 0.08, −0.27). Here k is in the reciprocal axes of the conventional cell.", "Band gap in r²SCAN+rVV10 itself, by our DFT code in the ground state: 2.08 eV, indirect, from the zone-boundary point k = (0.5, 0, 0) to a point near k = (0.07, 0.29, −0.31)."]}, "run_times": {"this_calculation": ["VASP, HLE17 ground state and band-edge search (20 atoms, 20 k-points): 11 min on 16 vCPUs (AMD EPYC)."]}}